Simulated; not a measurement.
{"formula": "K3Ho(PO4)2", "space_group": "P2_1/m", "property": "large polarons", "method": {"name": "r²SCAN, by Fröhlich's model and Feynman's solution of it, from the band masses, the Born charges and the vibrations at Γ", "program": "our DFT code", "known_error": "In our tests on six simple semiconductors and halides, the electrons' coupling lay within 20% of the value that follows from measurements in five (listed by Devreese, arXiv:cond-mat/0004497) and was half of it in CuCl (whose measured phonon we took from memory), and holes, edges of d or f bands and compounds of Pb, Bi or Po weren't tested; none of those tests used our PAW files with 4f in the core."}, "notes": ["With 4f held in the core, the band edges are those of the other electrons, and the real crystal may have a 4f level between them.", "Masses are in electron masses, at the polar phonons' energy from each band edge, and α is the Fröhlich coupling. The model leaves out short-range forces, which can trap a carrier whatever its α.", "Here k is in the reciprocal vectors of the cell that is given.", "The remaining notes are on the crystal's structure and ground state.", "Ho is calculated as trivalent, with its 4f electrons held in the core, so their moment and levels are left out. Its PAW file is pslibrary's, regenerated with an added f projector that was set by agreement with VASP.", "The gap in r²SCAN is usually too narrow, but the 4f levels that are left out, above all Pr's and Tb's, can really lie inside a wide gap, and make the real one narrower still."], "values": {"electron_frohlich_coupling": 3.46, "electron_polaron_binding_meV": 174, "electron_polaron_mass_m_e": 1.2, "hole_frohlich_coupling": null, "hole_polaron_binding_meV": null, "hole_polaron_mass_m_e": null, "mean_longitudinal_polar_phonon_meV": 48}, "structure": {"cell": {"a": 7.363, "b": 5.608, "c": 9.327, "beta": 90.79}, "sites": [["K", "2e", 0.0041, 0.25, 0.1909], ["K", "2e", 0.2975, 0.25, 0.9192], ["K", "2e", 0.8652, 0.25, 0.5884], ["Ho", "2e", 0.5066, 0.25, 0.2888], ["P", "2e", 0.316, 0.25, 0.5729], ["P", "2e", 0.728, 0.25, 0.9096], ["O", "2e", 0.2171, 0.25, 0.4253], ["O", "2e", 0.5193, 0.25, 0.5391], ["O", "2e", 0.6697, 0.25, 0.0682], ["O", "2e", 0.9344, 0.25, 0.8971], ["O", "4f", 0.2646, 0.0257, 0.66], ["O", "4f", 0.3505, 0.5256, 0.166]], "relaxed_in": "r²SCAN", "starting_structure": "a calculated one from the Materials Project"}, "ground_state": {"method": "r²SCAN", "program": "our DFT code", "energy_above_hull_meV_per_atom": 0, "magnetic_order_without_4f_moments": "none"}, "notes_on_the_results": {"notes": ["ε∞ is 2.70 and ε₀ is 8.95, and 1/ε∞ − 1/ε₀, as a mean over directions, is 0.257. The longitudinal polar modes that screen most lie between 25 and 138 meV. One mean stands for them only roughly.", "Electrons, at Γ: the conductivity mass is 0.56, and α uses ⟨√m⟩² = 0.57. Summed over the polar modes, α is 3.46, and with a mean phonon of 48 meV the length √(ħ/2mω) is 11.9 Å. The polaron is bound by 174 meV, and its mass is 1.2.", "Holes, at the zone-boundary point k = (0.5, 0, 0): the conductivity mass is 3.9, and α uses ⟨√m⟩² = 12. Summed over the polar modes, α is 15.96, and with a mean phonon of 48 meV the length √(ħ/2mω) is 2.5 Å. The polaron is bound by 1440 meV, and its mass is 2400. With the band's anisotropy, the coupling is taken to add to the polaron's mass as α = 14.14 would in a round band. By direction and band, the masses run from about 4.7 to 50 or more, so one mass stands for them only roughly. The polaron's binding and mass are unsure, since so strongly coupled a carrier may well trap itself and hop, which a large polaron's model doesn't describe. None of these numbers for the holes counts as a value, since their band is so far from a parabola that the fitted conductivity mass may be far too light, and since in r²SCAN another valley at a point near k = (0.09, 0.38, −0.36), or a flat stretch of the band, lies within 0.05 eV of their edge, and the model leaves that out."]}, "run_times": {"this_property": ["Our DFT code, r²SCAN DFPT Γ-point phonons, permittivity and Born charges with their ground state (28 atoms, 24 k-points): 22 min on 16 vCPUs (Intel Xeon).", "Our DFT code, r²SCAN single point with band energies, 3 runs (28 atoms, 24 k-points): from 11 s to 27 s (both of those: bands at 105 k-points) on 16 vCPUs, summing to 55 s.", "Our DFT code, r²SCAN single point with band energies (28 atoms, 24 k-points, bands at 10 k-points): 28 s on 4 vCPUs (Intel Xeon).", "Together these used 6.0 vCPU-hours."]}}